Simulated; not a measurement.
{"formula": "YAu", "space_group": "Pm-3m", "property": "plasma frequency and Fermi velocity", "method": {"name": "r²SCAN", "program": "The DFT code and BoltzTraP2 26.3.1", "known_error": "In our tests on 28 metals, its plasma frequencies missed the measured ones by 13% in the median and were mostly too high, most of all in the magnets Fe and FeSn, at 1.7 and 2.6 times the measured."}, "notes": ["BoltzTraP2 interpolated the bands from 168 irreducible k-points. The sums over the Fermi surface are at 300 K, without spin–orbit coupling. The plasma frequency is Drude's, unscreened. All electrons are taken to have one mean free path λ, which isn't calculated. Correlations that make electrons heavier are left out.", "The remaining notes are on the crystal's structure and ground state.", "A real form can lie above another if it is made at high pressure or temperature. DFT can also misrank two forms, as r²SCAN puts rutile above anatase, and hcp Co above bcc."], "structure": {"cell": {"a": 3.585}, "sites": [["Y", "1a", 0, 0, 0], ["Au", "1b", 0.5, 0.5, 0.5]], "relaxed_in": "r²SCAN", "starting_structure": "a measured one from the Crystallography Open Database"}, "values": {"plasma_frequency_eV": 5.6, "rms_fermi_velocity_1e5_m_per_s": 7.38, "resistivity_times_mean_free_path_1e-16_ohm_m2": 12.0}, "ground_state": {"method": "r²SCAN", "program": "dft", "energy_above_hull_meV_per_atom": 41, "magnetic_order": "none"}, "notes_on_the_results": {"notes": ["The remaining notes are on the crystal's structure and ground state.", "The crystal lies 41 meV per atom above another structure of this formula, one from the Materials Project in space group Cmcm."]}, "run_times": {"this_property": ["r²SCAN single point with band energies, 3 runs (2 atoms, 11×11×11 k-mesh): from 5 s (bands at 70 k-points) to 7 s (bands at 168 k-points) on 4 vCPUs (AMD EPYC), summing to 18 s.", "BoltzTraP2, band interpolation and Boltzmann transport, 2 runs (2 atoms, 3 bands): 8 s (70 irreducible k-points) and 8 s (168 irreducible k-points) on 4 vCPUs (Intel Xeon).", "Together these used 2.3 vCPU-minutes."]}}